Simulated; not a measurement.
{"formula": "La7PBr12", "space_group": "R-3", "property": "effective masses", "method": {"name": "r²SCAN+rVV10 without spin–orbit coupling or phonons, as the bare bands' conductivity masses, averaged over each edge's carriers at 300 K", "program": "The DFT code and BoltzTraP2 26.3.1", "known_error": "Our tests don't cover masses that fail their checks, or that are from a gap under 0.1 eV."}, "caution": "Some of these results are doubtful; see the notes after them.", "structure": {"cell": {"a": 15.176, "c": 10.322}, "sites": [["La", "3a", 0, 0, 0], ["La", "18f", 0.0476, 0.1694, 0.3459], ["P", "3b", 0, 0, 0.5], ["Br", "18f", 0.0203, 0.5888, 0.1677], ["Br", "18f", 0.0515, 0.1847, 0.8407]], "relaxed_in": "r²SCAN+rVV10", "starting_structure": "a calculated one from the Alexandria database"}, "values": {"electron_mass_mₑ": null, "hole_mass_mₑ": null}, "ground_state": {"method": "r²SCAN+rVV10", "program": "dft", "energy_above_hull_meV_per_atom": 26, "magnetic_order": "none"}, "notes_on_the_results": {"notes": ["Carrier masses, by BoltzTraP2 on the DFT code's bands in r²SCAN+rVV10 without spin–orbit coupling, whose gap is 0.06 eV. They are averaged over the carriers in all of a band edge's valleys at 300 K, with one relaxation time. Below, k is in the reciprocal axes of the conventional cell. The figures in these notes are only a guide, and aren't given as values.", "Electrons, whose edge lies at the zone-boundary point k = (0.5, 0, 0.5): 7.42 mₑ in the ab plane and 0.34 along c, with a harmonic mean of 0.93. Their density-of-states mass, with all bands and valleys, is 3.31 mₑ. At the edge's own wavevector, the next band lies 0.48 eV higher. Among the states within 0.1 eV of the edge, that vertical distance falls to about 0.41 eV.", "Holes, whose edge lies at the zone-boundary point k = (0.5, 0, 0.5): 0.83 mₑ in the ab plane and 1.10 along c, with a harmonic mean of 0.90. Their density-of-states mass, with all bands and valleys, is 2.15 mₑ. At the edge's own wavevector, the next band lies 0.32 eV lower. Among the states within 0.1 eV of the edge, that vertical distance falls to about 0.09 eV.", "With a gap under 0.1 eV the masses are unsure, since a slight error in the levels could close it, or change a light mass greatly.", "The remaining notes are on the crystal's structure and ground state.", "In r²SCAN+rVV10, a gap as narrow as this crystal's is often half the real one, or less."]}, "run_times": {"this_property": ["r²SCAN+rVV10 single point with band energies, 6 runs (20 atoms, 32 k-points): from 7 s (bands at 19 k-points) to 2.4 min (bands at 320 k-points) on 16 vCPUs, summing to 6.7 min.", "BoltzTraP2, band interpolation and Boltzmann transport (20 atoms, 5 bands, 649 irreducible k-points): 10 s on 4 vCPUs (AMD EPYC).", "Together these used 1.8 vCPU-hours."]}}